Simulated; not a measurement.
{"formula": "GeSe", "space_group": "Pnma", "property": "relaxed structure and ground state", "method": {"name": "r²SCAN+rVV10", "program": "dft", "in_general": "The crystal is relaxed with density functional theory in a plane-wave PAW code, using r²SCAN+rVV10, with spin. That is r²SCAN, a meta-GGA functional, with the nonlocal rVV10 term for dispersion forces. DFT starts from a learned potential's guess (PET-MAD or PET-OMat) where that lies near the starting structure, and from the starting structure too where the guess goes far. A few collinear magnetic orders are tried wherever a moment survives, and the relaxation keeps the starting symmetry unless such an order lowers it. All this is at 0 K, for perfectly ordered crystals, without zero-point energy, spin–orbit coupling or a Hubbard U."}, "structure": {"cell": {"a": 10.957, "b": 3.798, "c": 4.547}, "sites": [["Ge", "4c", 0.1242, 0.25, 0.1164], ["Se", "4c", 0.3518, 0.25, 0.9896]], "relaxed_in": "r²SCAN+rVV10", "starting_structure": "a measured one from the Crystallography Open Database", "before_relaxation": {"space_group": "Pnma", "cell": {"a": 10.79, "b": 3.82, "c": 4.38}, "sites": [["Ge", "4c", 0.121, 0.25, 0.106], ["Se", "4c", 0.352, 0.25, 0.997]]}}, "values": {"volume_Å3_per_atom": 23.65, "density_g_per_cm3": 5.32, "formation_energy_eV_per_atom": -0.213, "cohesive_energy_eV_per_atom": 3.59, "band_gap_eV": 1.03, "least_direct_gap_eV": 1.03, "magnetic_order": "none"}, "measured": ["Measured at an unlisted temperature: a = 10.790 Å, b = 3.820 Å and c = 4.380 Å (Okazaki, Journal of the Physical Society of Japan 13, 1151, 1958; COD 1528768). The relaxed volume is 4.8% larger. In the measured cell, the relaxed fractional coordinates put every atom within 0.06 Å of its measured place."], "notes_on_the_results": {"notes": ["Relaxed GeSe: space group Pnma, 8 atoms in the primitive cell, 23.65 Å³ per atom, 5.32 g/cm³", "Neighbours: Ge has 3 Se at 2.56 Å [GeSe₃ trigonal pyramid]. Se has 3 Ge at 2.56 Å. The shortest Ge–Ge distance is 3.48 Å.", "The strongest bonds, judged by their lengths, form layers, and the shortest contact between those is Ge–Se at 3.48 Å.", "Formation energy: −0.213 eV per atom, from Ge (space group Fd-3m) and trigonal Se (space group P3_121).", "Magnetism: no moments survive from a start with parallel spins.", "Band gap (r²SCAN+rVV10): 1.03 eV, direct, at Γ."]}, "run_times": {"this_calculation": ["r²SCAN+rVV10 single point (8 atoms, 50 k-points, spin-polarised): 21 s on 4 vCPUs (AMD EPYC).", "r²SCAN+rVV10 relaxation (8 atoms, 50 k-points, 11 steps): 2.0 min on 4 vCPUs (AMD EPYC).", "r²SCAN+rVV10 relaxation (8 atoms, 210 k-points, 9 steps): 31 s on 16 vCPUs (AMD EPYC).", "r²SCAN+rVV10 single point with band energies, 2 runs (8 atoms, 60 k-points): 8 s (bands at 11 k-points) and 46 s (bands at 84 k-points) on 4 vCPUs.", "Together these used 21 vCPU-minutes."]}}